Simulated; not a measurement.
{"formula": "Zr3GeO8", "space_group": "I-42m", "property": "vacancy", "of": {"defect": "Zr vacancy", "site": ["Zr", "4d", 0, 0.5, 0.25], "charge": 0}, "method": {"name": "r²SCAN supercell, relaxed in a fixed cell", "program": "dft", "known_error": "In 25 pure metals the vacancy's energy was 0.3 eV from the measured one on average and up to 1.1 eV off, and five vacancies other than O's in compounds with a gap were 0.2 to 1.1 eV too low; no alloy or metallic compound was checked, and of magnetic compounds only two oxides, whose O vacancies were 0.3 and 0.9 eV too high."}, "notes": ["Those differ slightly, which adds to the error of any difference between the runs, and can by itself fail a check.", "It is in a supercell of 96 atoms that repeats every 10.0 Å.", "In the compound the chemical potential of Zr is at most its element's, and wherever it is lower, the vacancy costs less by as much.", "Only the neutral defect was calculated, though in a crystal with a gap a charged one may cost less.", "An element's sites are numbered in the order in which the structure lists them.", "The remaining notes are on the crystal's structure and ground state.", "The gap in r²SCAN is typically 20 to 30% too narrow, by our tests."], "caution": "Some of these results are doubtful; see the notes after them.", "structure": {"cell": {"a": 5.015, "c": 10.493}, "sites": [["Zr", "2a", 0, 0, 0], ["Zr", "4d", 0, 0.5, 0.25], ["Ge", "2b", 0, 0, 0.5], ["O", "8i", 0.1961, 0.1961, 0.1598], ["O", "8i", 0.2132, 0.2132, 0.4113]], "relaxed_in": "r²SCAN", "starting_structure": "a measured one from the Crystallography Open Database"}, "values": {"formation_energy_with_its_atom_put_in_its_element_eV": 15.9, "the_same_with_no_atom_moved_eV": 18.46, "element_as": "ω-Zr (space group P6/mmm, lower in r²SCAN than its usual form)", "change_of_net_moment_muB": 2.0}, "ground_state": {"method": "r²SCAN", "program": "dft", "energy_above_hull_meV_per_atom": 2, "magnetic_order": "none"}, "notes_on_the_results": {"notes": ["Of the sites that DFT relaxed, the cheapest is Zr2.", "Relaxing moves the nearest atoms: 4 O by between 1.53 Å inwards and 0.13 Å outwards. That counts only the distance from the site, and the whole move is up to 1.93 Å. The distances that shorten by 0.4 Å or more, to under 3.6 Å, are 1 O–O from 3.19 to 1.22 Å, 1 O–Zr from 4.41 to 3.31 Å, 1 O–Zr from 4.17 to 3.36 Å, 1 O–O from 3.63 to 2.42 Å, 1 Ge–O from 5.47 to 3.58 Å, 1 O–O from 3.19 to 2.55 Å and 2 more, which may include new bonds.", "The crystal's gap in r²SCAN is 4.60 eV, and the vacancy leaves 2.0 empty states in it, about 1.6 eV above the valence band. Further empty levels lie down to about 0.3 eV under the conduction band.", "Many real oxides, nitrides and halides trap a hole on one or two anions beside a cation's vacancy, and a functional without exact exchange tends to spread it. So such a vacancy's empty levels may lie much deeper in the gap, and nothing here shows that it is a shallow acceptor.", "A learned potential (PET-OMat) gave DFT its first guesses. It also pushed the atoms around this vacancy to look for other minima, and the lowest that it reached in that way led DFT to a higher form. Six further starting structures for DFT, on one of the sites, had a new bond or two between the vacancy's anions. Those gave no clearly lower form. Each guess in which two O had paired was also relaxed with spin on them from its first step. That gave the lowest form. Such a search can miss a still lower form. Also relaxed: Zr2 from a pushed guess, 0.16 eV higher (its largest move is O's 2.37 Å, its shortest new contact is O–O at 1.43 Å and its highest filled level lies about 0.9 eV above the valence band); Zr2 from a starting structure with bonded anions, 0.55 eV higher (its largest move is O's 2.00 Å, its shortest new contact is O–O at 1.37 Å and its highest filled level lies about 0.5 eV above the valence band); Zr2 from a starting structure with bonded anions, 1.01 eV higher (its largest move is O's 1.28 Å, its shortest new contact is O–O at 1.44 Å and its highest filled level lies about 1.1 eV above the valence band); Zr2 from a starting structure with bonded anions, 1.17 eV higher; Zr2 from the undistorted crystal, 1.45 eV higher; Zr1 from a pushed guess, 1.57 eV higher; Zr2 from a starting structure with bonded anions, 1.90 eV higher; Zr1 from the undistorted crystal, 2.56 eV higher; Zr2 from a starting structure with bonded anions, 2.62 eV higher. Part of that comparison is only on the relaxation's coarser k-points."]}, "run_times": {"this_property": ["The learned potential PET-OMat, relaxations of a supercell with a vacancy (95 atoms, 2 defect positions): 1.9 min on 16 vCPUs (AMD EPYC).", "r²SCAN relaxation in a fixed cell, 17 runs (9 k-points): from 31 s (95 atoms, 7 steps) to 6.1 min (95 atoms, spin-polarised, 12 steps) on 16 vCPUs, summing to 46 min.", "r²SCAN single point, 29 runs (95 atoms): from 23 s (9 k-points) to 6.4 min (16 k-points, spin-polarised) on 16 vCPUs, summing to 37 min.", "r²SCAN single point, 5 runs: from 7 s (12 atoms, 72 k-points) to 7.2 min (95 atoms, 9 k-points, spin-polarised) on 4 vCPUs, summing to 13 min.", "r²SCAN single point (95 atoms, 9 k-points, spin-polarised): 49 min on 4 vCPUs (Intel Xeon).", "Together these used 27 vCPU-hours.", "Its runs, timed or not, include those on the perfect crystal, but not any shared ones behind its element's energy."]}}